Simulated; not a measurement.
{"formula": "Ti2V2O7", "space_group": "C2/m", "property": "magnetocrystalline anisotropy and orbital moments", "method": {"name": "r²SCAN with spin–orbit coupling, in the projected form, by second variation", "program": "dft", "known_error": "Our tests hardly cover such a crystal, and so don't give its error. r²SCAN has no unique form for spins that can tilt. On 60 random magnets with small cells, in the DFT code but with older PAW data and coarser k-meshes, the spin–orbit part in its multicollinear form, which we trust less, differed from the projected form's by a median of 21%, and had the other sign for 6. In the projected form, second variation came within 10% of self-consistent runs for 56 of the 58 of those that had both."}, "notes": ["In the calculated order, spins are opposed in all of the V–V pairs at 3.19 Å and in none at 3.28 Å. The real crystal's pattern can be another.", "Spin–orbit coupling is added to the collinear state by second variation. In r²SCAN the spin moments within atomic spheres are V ±1.51 μB. This calculation leaves out the U, so its moments and gap differ from the ground state's. Without spin–orbit coupling, and on a rough k-mesh, the gap is about 0.9 eV.", "The anisotropy is for 0 K, and includes the dipolar energy. We haven't tested the orbital moments against measurements.", "The remaining notes are on the crystal's structure and ground state.", "In our tests on oxides, the gap in r²SCAN with a U missed measured ones by 0.5 eV on average, and was about as often too wide as too narrow.", "r²SCAN+U can choose the wrong magnetic order, or give one to a crystal that really has none."], "caution": "Some of these results are doubtful; see the notes after them.", "structure": {"cell": {"a": 6.231, "b": 8.45, "c": 5.125, "beta": 98.86}, "sites": [["Ti", "4i", 0.2597, 0, 0.3989], ["V", "4g", 0, 0.3115, 0], ["O", "2c", 0, 0, 0.5], ["O", "4i", 0.4307, 0, 0.7421], ["O", "8j", 0.2333, 0.1845, 0.2061]], "relaxed_in": "r²SCAN+U (U = 1.4 eV on Ti and 1 eV on V)", "starting_structure": "a calculated one from the Alexandria database"}, "values": {"anisotropy_constant_MJ_per_m3": 0.12, "anisotropy_energy_meV_per_magnetic_atom": 0.049, "easy_axis": "[−0.11 0 1]", "hard_axis": "[301]", "direction_is_clear_of_the_known_error": false, "orbital_moments_μB": {"spins along [−0.11 0 1]": {"V": -0.035}, "spins along b": {"V": -0.03}}}, "ground_state": {"method": "r²SCAN+U", "program": "dft", "energy_above_hull_meV_per_atom": 89, "magnetic_order": "antiferromagnetic"}, "notes_on_the_results": {"notes": ["These values may be far off, even in sign, since it is an insulator whose V has 2 of one spin's d orbitals, and none of the other's, over 80% full.", "The easiest direction comes out as [−0.11 0 1]. Spins along b cost 0.049 meV per magnetic atom more, and along [301], the hardest, 0.092. The barrier between the first two is K = 0.118 MJ/m³. K is less than semilocal functionals usually miss by in an insulator, so which direction is easier isn't settled.", "In meV per magnetic atom, the energy along b less that along [−0.11 0 1] is made of +0.0292 from spin–orbit coupling in second variation and +0.0197 from the dipolar fields between the atoms (without a sample's shape). Half the change in each element's spin–orbit energy is Ti +0.0020, V +0.0290, O −0.0017. That splits what two elements cause together equally between them, and would add up to the first part if second order were exact.", "Orbital moments are means over a site's atoms, projected on orthogonalised (Löwdin) atomic orbitals, in second variation, and positive where parallel to the atom's spin.", "The dipolar part is summed over the spin density of the run without spin–orbit coupling. It leaves out each atom's field on itself, taking an atom to be all the points that lie nearest to it. With touching spheres as the atoms, it would be +0.0208 meV per magnetic atom, in place of +0.0197.", "In its projected form, r²SCAN sees the spin density only along the direction that is being tested, so a tilt of the spins away from that direction has no exchange field.", "The finest k-mesh has 576 points, with a smearing of 0.05 eV. The directions are compared by their free energies at that smearing. The PAW data and the cutoff, of 594 eV, are the defaults of the DFT code."]}, "run_times": {"this_property": ["r²SCAN single point, 2 runs (22 atoms, spin-polarised): 85 s (45 k-points) and 2.0 min (72 k-points) on 4 vCPUs (Intel Xeon).", "NumPy and SciPy, dipolar sum over the spin density: 47 s on 4 vCPUs (Intel Xeon).", "r²SCAN single point with force-theorem magnetic anisotropy, continued from the converged state (22 atoms, 72 k-points, 576-point k-mesh for the non-self-consistent bands, spin-polarised): 22 min on 4 vCPUs (Intel Xeon).", "Together these used 1.8 vCPU-hours."]}}